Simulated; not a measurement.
{"formula": "BaZn2(BO3)2", "space_group": "P2_12_12_1", "property": "Seebeck coefficient against doping and temperature", "of": {"carriers": "holes"}, "method": {"name": "Boltzmann equation at a constant relaxation time, on r²SCAN's bands with spin–orbit coupling", "program": "The DFT code and BoltzTraP2 26.3.1", "known_error": "In our only tests with gaps over 1 eV in r²SCAN, on three oxides and TiCoSb, whose gaps reach 2.2 eV, it fell short of all 14 measured coefficients, typically by a third. Our checks add no k-points between the lines that a note describes, so a value can occasionally be off by several times what they show, above all where many bands cross near an edge, as in a supercell."}, "notes": ["Each mass is that of one parabolic band with as many holes and the same conductivity or Seebeck coefficient.", "The values without an axis are for grains of all orientations side by side.", "While one sign of carrier conducts, the coefficient depends on how the relaxation time changes with energy, and not on its length. The second set of values has scattering in proportion to the density of states, which in doped crystals missed measurements by more, nearly always falling short, and sometimes had the wrong sign.", "Doping only moves the Fermi level in the static crystal's bands, which is crude at 10²¹ per cm³. Phonon drag and polarons are left out, and whether the crystal can be so doped or so heated isn't calculated.", "The remaining notes are on the crystal's structure and ground state.", "The gap in r²SCAN is typically 20 to 30% too narrow, by our tests."], "caution": "Some of these results are doubtful; see the notes after them.", "structure": {"cell": {"a": 4.922, "b": 9.307, "c": 12.131}, "sites": [["Ba", "4a", 0.0306, 0.1047, 0.271], ["Zn", "4a", 0.0473, 0.1302, 0.6052], ["Zn", "4a", 0.0497, 0.3417, 0.0314], ["B", "4a", 0.0303, 0.166, 0.8337], ["B", "4a", 0.0598, 0.4105, 0.5067], ["O", "4a", 0.0372, 0.8342, 0.9054], ["O", "4a", 0.0867, 0.9386, 0.0861], ["O", "4a", 0.0997, 0.5932, 0.748], ["O", "4a", 0.1219, 0.7495, 0.5926], ["O", "4a", 0.1692, 0.5394, 0.0128], ["O", "4a", 0.1922, 0.8335, 0.3425]], "relaxed_in": "r²SCAN", "starting_structure": "a measured one from the Crystallography Open Database"}, "values": {"net_doping_per_cm3": [1e+18, 1e+19, 1e+20, 1e+21], "seebeck_coefficient_microvolt_per_K": {"300 K": [824, 625, 427, 228], "600 K": [849, 650, 452, 250], "900 K": [866, 668, 469, 268]}, "seebeck_coefficient_with_scattering_by_density_of_states_microvolt_per_K": {"300 K": [835, 637, 439, 246], "600 K": [877, 679, 480, 280], "900 K": [892, 694, 495, 294]}, "seebeck_coefficient_by_axis_microvolt_per_K": {"a": {"300 K": [829, 631, 432, 231], "600 K": [849, 650, 452, 250], "900 K": [866, 668, 469, 268]}, "b": {"300 K": [797, 599, 400, 202], "600 K": [836, 638, 439, 239], "900 K": [858, 659, 460, 260]}, "c": {"300 K": [825, 626, 428, 235], "600 K": [856, 658, 459, 258], "900 K": [871, 672, 474, 273]}}, "conductivity_over_relaxation_time_1e18_per_ohm_m_s": {"300 K": [0.0015, 0.015, 0.15, 1.5], "600 K": [0.0013, 0.013, 0.13, 1.2], "900 K": [0.0011, 0.011, 0.11, 1.0]}, "conductivity_over_relaxation_time_by_axis_1e18_per_ohm_m_s": {"a": {"300 K": [0.003, 0.03, 0.3, 2.9], "600 K": [0.0025, 0.025, 0.25, 2.4], "900 K": [0.0021, 0.021, 0.21, 2.0]}, "b": {"300 K": [0.00066, 0.0066, 0.065, 0.61], "600 K": [0.00046, 0.0046, 0.046, 0.44], "900 K": [0.00037, 0.0037, 0.037, 0.36]}, "c": {"300 K": [0.00098, 0.0098, 0.097, 0.93], "600 K": [0.00084, 0.0084, 0.084, 0.83], "900 K": [0.00073, 0.0073, 0.073, 0.72]}}, "fermi_level_below_the_valence_band_top_eV": {"300 K": [-0.19, -0.14, -0.08, -0.01], "600 K": [-0.43, -0.31, -0.19, -0.06], "900 K": [-0.67, -0.49, -0.31, -0.13]}, "conductivity_mass_in_electron_masses": {"300 K": [18, 18, 18, 19], "600 K": [22, 22, 22, 23], "900 K": [26, 26, 27, 27]}, "seebeck_mass_in_electron_masses": {"300 K": [13, 13, 13, 12], "600 K": [7.8, 7.8, 7.8, 7.3], "900 K": [6.0, 6.0, 5.9, 5.7]}, "highest_power_factor_over_relaxation_time_1e10_W_per_m_K2_s": {"300 K": 7.8, "600 K": 7.7, "900 K": 7.5}, "doping_at_that_power_factor_per_cm3": {"300 K": 1e+21, "600 K": 1e+21, "900 K": 1e+21}, "seebeck_coefficient_at_that_power_factor_microvolt_per_K": {"300 K": 228, "600 K": 250, "900 K": 268}, "gap_of_these_bands_eV": 3.95}, "ground_state": {"method": "r²SCAN", "program": "dft", "energy_above_hull_meV_per_atom": 5, "magnetic_order": "none"}, "notes_on_the_results": {"notes": ["The holes are so heavy that they may hop rather than move in bands, which the calculation assumes.", "The bands have a gap of 3.95 eV, against a gap of 3.96 eV without spin–orbit coupling.", "The sums count the calculated bands' states within 1.2 eV of the band edges, with BoltzTraP2's limit on the Fermi function's argument (fd._FD_XMAX) set to 60. For the second set, our script finds the mean squared velocity at each energy in bins of 0.005 meV, on up to eight randomly shifted k-meshes.", "BoltzTraP2 interpolated the bands from 405 k-points that symmetry leaves distinct, and misses further points near the edges by about 1 meV. The crystal's lattice planes lie up to 12.1 Å apart, so each k-point near a band edge was put on a line of 16 across the zone, at right angles to those planes. As a check, the sums were repeated with lines of half as many, and with a Fourier series that is smoother from one line to the next, each time with other random shifts. That changes the given tables of Seebeck coefficients and conductivities by 4% or less, with a coefficient's size taken as at least 86 μV/K and at most 500.", "The highest power factor is sought among the dopings of 10¹⁷ to 10²¹ per cm³ that give the coefficient the carriers' own sign, and leave the Fermi level within 0.5 eV of the gap. At 300, 600 and 900 K it is still rising at one of those limits."]}, "run_times": {"this_property": ["r²SCAN+SOC single point with band energies, 3 runs (44 atoms, 16 k-points): from 73 s (bands at 29 k-points) to 3.4 min (bands at 79 k-points) on 16 vCPUs, summing to 6.1 min.", "r²SCAN+SOC single point with band energies, 3 runs (44 atoms, 16 k-points, bands at 107 k-points): 3.9 to 6.0 min each on 16 vCPUs (Intel Xeon), summing to 14 min.", "BoltzTraP2, band interpolation and Boltzmann transport, 3 runs (44 atoms, 46 bands): from 39 s (219 irreducible k-points) to 77 s (405 irreducible k-points) on 4 vCPUs (AMD EPYC), summing to 3.1 min.", "Together these used 5.5 vCPU-hours."]}}